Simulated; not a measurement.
{"formula": "C20H16FeN6O10", "space_group": "P-1", "property": "orbital make-up of the electronic states", "method": {"name": "r²SCAN+rVV10, with Löwdin's projections of the states", "program": "our DFT code", "known_error": "In our tests on 61 crystals, our DFT code and VASP agreed within 0.05 eV on a centre and 1 point on a share nine times in ten, but another choice of orbitals often changes a share by 10 to 60% of itself, and typically moves a centre by 0.1 eV, or by 0.3 for an early metal's d and 0.7 for a metal's p."}, "notes": ["Our DFT code projects the states on free atoms' orbitals, made orthogonal by Löwdin's method, and our own script averages over energy, so counts and shares are approximate.", "The remaining notes are on the crystal's structure and ground state.", "Without a U, the gap in r²SCAN+rVV10 of a compound with moments on an open d shell can be several times too narrow.", "r²SCAN+rVV10 can choose the wrong magnetic order, or give one to a crystal that really has none."], "caution": "The crystal's structure or ground state is in some doubt; see the notes after the results.", "structure": {"cell": {"a": 6.675, "b": 8.253, "c": 9.337, "alpha": 83.23, "beta": 84.3, "gamma": 74.65}, "sites": [["Fe", "1a", 0, 0, 0], ["C", "2i", 0.1709, 0.638, 0.0192], ["C", "2i", 0.1742, 0.3148, 0.5287], ["C", "2i", 0.1905, 0.2941, 0.3823], ["C", "2i", 0.1962, 0.1748, 0.629], ["C", "2i", 0.2297, 0.0163, 0.5794], ["C", "2i", 0.2338, 0.6917, 0.8695], ["C", "2i", 0.2453, 0.0066, 0.43], ["C", "2i", 0.2491, 0.8659, 0.6796], ["C", "2i", 0.3395, 0.5963, 0.7602], ["C", "2i", 0.4549, 0.4188, 0.7577], ["O", "2i", 0.0654, 0.7529, 0.0939], ["O", "2i", 0.2237, 0.4831, 0.064], ["O", "2i", 0.281, 0.0262, 0.071], ["O", "2i", 0.4361, 0.3182, 0.8745], ["O", "2i", 0.4353, 0.6291, 0.3505], ["N", "2i", 0.1803, 0.8588, 0.8194], ["N", "2i", 0.2282, 0.1416, 0.3342], ["N", "2i", 0.3437, 0.7088, 0.6414], ["H", "2i", 0.1488, 0.4396, 0.5632], ["H", "2i", 0.1775, 0.4, 0.2997], ["H", "2i", 0.1875, 0.188, 0.7433], ["H", "2i", 0.2637, 0.0802, 0.1637], ["H", "2i", 0.272, 0.8864, 0.385], ["H", "2i", 0.339, 0.3858, 0.9594], ["H", "2i", 0.3927, 0.9237, 0.0815], ["H", "2i", 0.4074, 0.676, 0.5412]], "relaxed_in": "r²SCAN+rVV10", "starting_structure": "a measured one from the Crystallography Open Database"}, "values": {"filled_shells": null, "shares_of_the_band_edges_percent": null}, "ground_state": {"method": "r²SCAN+rVV10", "program": "our DFT code", "energy_above_hull_meV_per_atom": 173, "magnetic_order": "ferromagnetic", "kind_of_order_is_decided_in_this_method": false}, "notes_on_the_results": {"notes": ["A run for this analysis departs from the ground state's: a moment differs by 2.00 μB and the gap between the same k-points is 1.09 eV in place of 0.63. So one of the two isn't converged, or they are in different states. For that reason its figures, which follow, don't count as the crystal's values. Filled states per atom, of the shells that this analysis covers, with their centre, and in brackets their mean energies around the 10% and the 90% mark: Fe 3d, 6.3 electrons at −1.45 eV (−4.89 to −0.07); C 2p, 2.2 electrons at −6.72 eV (−10.01 to −2.93); O 2p, 4.7 electrons at −5.59 eV (−9.72 to −3.09); N 2p, 3.2 electrons at −6.04 eV (−9.85 to −3.07); H 1s, 0.5 electrons at −8.01 eV (−10.86 to −5.04). Energies are from the valence-band top, and states are counted down to −12 eV. A shell may have gaps between its marks, and a little weight in a distant band can pull either one far out.", "A run for this analysis departs from the ground state's: a moment differs by 2.00 μB and the gap between the same k-points is 1.09 eV in place of 0.63. So one of the two isn't converged, or they are in different states. For that reason its figures, which follow, don't count as the crystal's values. States within 0.3 eV of the valence-band top: 87% Fe 3d, 5% C 2p, 4% O 2p and 2% N 2p. The highest filled state itself is 90% Fe 3d, 5% C 2p, 3% O 2p and 1% N 2p. States within 0.3 eV of the conduction-band bottom: 49% C 2p, 20% Fe 3d, 16% O 2p, 11% N 2p and 4% in other orbitals. The lowest empty state itself is 61% C 2p, 19% O 2p, 13% N 2p, 2% Fe 3d and 4% in other orbitals. The analysis covers only Fe 3d, C 2p, O 2p, N 2p and H 1s, so any other shell, such as the s of Fe, counts among the other orbitals, however large its part. The other spin's edge lies 1.52 eV below the top and 0.04 eV above the bottom. The top and the bottom have the same spin.", "The remaining notes are on the crystal's structure and ground state.", "Its volume ends 8% smaller than in the measured structure from which it began. The calculation leaves out thermal and zero-point expansion.", "The magnetic order is undecided, since the lowest states are too close to rank with confidence."]}, "run_times": {"this_property": ["Our DFT code, r²SCAN+rVV10 single point with density of states, 2 runs (53 atoms, 378-point k-mesh for the density of states, spin-polarised): 5.2 min (80 k-points) and 13 min (210 k-points) on 16 vCPUs (AMD EPYC)."]}}